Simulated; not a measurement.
{"material": "amorphous Si₁₁Se₈₉", "nominal_atomic_percent": {"Se": 89.0, "Si": 11.0}, "how_its_cells_were_made": "A learned potential (a NEP) cooled 6 melts of about 100 atoms (starting temperature 1200 K) at 0.7 K/ps, under 0.3 GPa, and another, PET-MAD, annealed them. VASP, in r²SCAN+rVV10 without spin, then relaxed each glass's atoms and volume at 0 K. The melts were cooled under a load, which was chosen to bring six trial glasses near their measured densities. So fast a quench leaves more disorder than a real glass has, and the composition may really crystallise or unmix.", "cell": "Number 5 of 6. One cell's values scatter about the glass's.", "atoms_in_the_cell": {"Se": 89, "Si": 11}, "structure": {"method": "A learned potential's quench, last relaxed in r²SCAN+rVV10 by our DFT code.", "cubic_cell_side_angstrom": 14.544, "positions_angstrom": {"Se": [[0.99, 7.39, 0.12], [8.6, 13.53, 0.15], [7.14, 6.04, 4.64], [14.07, 8.83, 9.87], [8.81, 6.75, 3.2], [0.86, 10.3, 1.57], [7.27, 3.4, 0.04], [12.96, 6.7, 3.64], [2.73, 7.19, 3.12], [2.41, 12.28, 4.28], [14.09, 10.73, 6.36], [3.34, 12.54, 11.4], [7.47, 10.8, 8.43], [12.35, 3.69, 5.98], [0.38, 0.91, 14.07], [2.09, 10.69, 14.11], [6.23, 1.51, 1.01], [14.44, 3.22, 13.86], [1.58, 2.4, 7.63], [7.97, 0.32, 2.01], [7.12, 12.15, 11.67], [0.72, 12.41, 2.51], [7.63, 13.88, 6.9], [0.83, 5.72, 6.19], [12.79, 11.25, 12.47], [4.38, 10.22, 14.31], [0.27, 0.56, 4.09], [7.3, 6.64, 11.42], [9.57, 11.39, 5.5], [2.91, 5.31, 8.6], [4.29, 4.28, 11.96], [10.95, 9.66, 4.52], [0.8, 3.37, 5.65], [13.97, 6.5, 13.16], [2.63, 7.67, 8.86], [7.29, 10.67, 2.62], [14.1, 4.85, 2.66], [5.5, 0.43, 10.03], [5.67, 12.31, 2.53], [5.64, 4.57, 3.51], [12.1, 7.2, 7.29], [10.06, 4.43, 5.9], [2.33, 0.79, 0.85], [0.85, 8.79, 5.75], [11.01, 10.75, 9.09], [9.31, 6.12, 13.78], [5.75, 14.03, 5.5], [10.94, 5.17, 0.71], [5.37, 7.43, 10.19], [11.07, 7.85, 11.34], [4.02, 13.72, 13.32], [3.94, 10.85, 3.42], [5.92, 7.04, 0.98], [10.16, 4.75, 9.64], [0.81, 5.85, 11.34], [7.61, 10.28, 4.93], [9.28, 10.16, 13.74], [12.71, 1.09, 3.02], [3.04, 4.38, 1.03], [4.08, 14.43, 7.08], [10.16, 2.14, 12.39], [2.94, 8.79, 6.8], [0.76, 13.61, 8.62], [8.8, 1.4, 6.53], [7.62, 10.07, 10.63], [13.23, 0.79, 10.88], [7.86, 2.9, 12.4], [0.85, 14.37, 10.88], [9.76, 4.62, 2.6], [11.99, 8.51, 0.52], [1.7, 1.93, 2.83], [9.85, 1.34, 10.17], [9.83, 13.56, 10.2], [11.35, 14.18, 4.2], [2.75, 2.58, 11.29], [10.84, 13.95, 14.35], [11.88, 12.27, 1.19], [5.13, 11.3, 8.52], [13.67, 3.01, 10.19], [1.88, 11.53, 8.67], [6.51, 4.1, 8.87], [8.43, 7.22, 7.83], [12.96, 10.8, 4.3], [4.74, 7.97, 13.71], [3.87, 2.26, 7.22], [10.93, 0.46, 6.39], [5.86, 0.52, 12.37], [12.0, 12.87, 9.25], [1.22, 10.29, 10.55]], "Si": [[5.37, 12.7, 10.31], [8.06, 5.66, 9.5], [10.36, 8.14, 13.5], [13.14, 5.83, 5.78], [4.79, 5.23, 9.91], [0.73, 3.6, 11.74], [10.27, 5.88, 7.64], [4.35, 5.89, 2.16], [12.19, 9.78, 10.82], [11.49, 10.6, 14.25], [1.44, 5.87, 1.76]]}}, "density": {"method": "The volume that VASP's r²SCAN+rVV10 gave after the learned potential's quench.", "known_error": "It was about 4% under the measured density in 32 chalcogenide glasses and films.", "g_per_cm3": 3.96}, "thermal_conductivity": {"method": "Calculated by the harmonic theory of Allen and Feldman, in r²SCAN+rVV10 without spin, by our plane-wave PAW DFT code. That relaxed the cell's atoms again at its volume, to 0.003 eV/Å, and found its force constants by perturbation theory, at 300 eV and Γ. They were interpolated to 4×4×4 wavevectors, with the long-ranged forces of the Born charges. A mode's diffusivity sums its couplings to the others by the heat flux, and we gave that sum's delta function a Gaussian's standard deviation of 0.38 meV, which is four spacings of the lower half of the modes. The modes have Bose–Einstein statistics, and the structure is frozen at every temperature. Anharmonicity, the long free paths of sound waves, any electrons' heat and a film's interfaces are left out.", "known_error": "It usually reads low, and it failed its check on changes. For about 35 chalcogenide glasses and films at room temperature, it gave a median of about 0.75 of the measured value, and 0.6 to 1.15 for eight in ten. Most bulk selenides read about 0.7, as did Ge₂Sb₂Te₅, the best-measured film, while one laboratory's films and two Te-rich glasses mostly read high. It followed the changes among bulk Ge–Ga–Se glasses, but among like tellurides it did worse than assuming none. Other temperatures are unchecked, and many such glasses soften or crystallise below 600 K.", "cautions": ["Some of these results are doubtful; see the notes after them."], "at_300_k_w_per_m_k": 0.134, "along_x_y_and_z_at_300_k_w_per_m_k": [0.179, 0.118, 0.104], "by_temperature_w_per_m_k": {"100 K": 0.122, "150 K": 0.128, "200 K": 0.131, "250 K": 0.133, "300 K": 0.134, "400 K": 0.135, "500 K": 0.135, "600 K": 0.135}, "notes_on_the_results": {"cautions": ["In this cell, some interpolated modes away from Γ are imaginary, and are left out."]}}, "dielectric_response": {"method": "Perturbation theory in r²SCAN+rVV10 by our DFT code, on one shifted k-point, with the ions' part from the harmonic modes at Γ. One soft mode can dominate that part in a cell.", "known_error": "These weren't checked against measurements, and defect levels in a quenched cell's gap can inflate them. In 99 chalcogenide cells the electronic constant was a median 6% above that of a method in VASP, and the static one 9%.", "electronic_dielectric_constant": 6.53, "static_dielectric_constant": 7.98, "mean_born_charges_e": {"Se": -0.28, "Si": 2.28}}, "run_times": ["r²SCAN+rVV10 relaxation, perturbation theory with a field and Allen–Feldman sums in our DFT code (100 atoms): 1,105 s on 16 vCPUs (AMD EPYC)."]}